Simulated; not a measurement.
{"what": "Modifying a surface, as before an etch: added HBr, on bare rutile GeO₂(110)", "coverage": "3 HBr molecules in the cell, which is 2.8 per nm², or 1/2 for each (1×1) cell of the unreconstructed face", "series": "The coverage changes, through 1, 2, 3, 4, 6 and 9 in the cell.", "method": "Plane-wave PAW DFT in our DFT code, with a smooth cutoff centred on 570 eV, a Γ-centred 2×2 mesh, a dipole correction, and Gaussian smearing of 0.02 eV, extrapolated to zero. Slabs and gases were relaxed in r²SCAN+rVV10. RPBE, rev-vdW-DF2 and HSE06 are single points on the r²SCAN+rVV10 structures and lattice, and of those only rev-vdW-DF2 has dispersion. The cell keeps the untreated lattice, so a modified layer can be strained. Energies have no zero-point, thermal or spin–orbit terms, and none is a barrier. Each slab's energy had a search for lower electronic states, spin-polarised ones included (a lighter one in HSE06). Each gas is the lowest of a few shapes, in each functional's own lowest spin, which needn't be the measured ground state.", "starting_surface": "Ge₄₈O₉₆, over 107.1 Å². The slab was cut from the bulk crystal, with 4 trilayers, of which the lowest 2 are held. Its back is bare and relaxed. Binding on this face changes with the number of layers. On the bare slab, split water is bound about 0.1 eV (7%) more weakly than with five or six.", "search": "Basin hopping with short anneals, on the learned potentials PET-MAD-XS and PET-MAD-S (1.6), which have no spin, tried 6,946 structures, with the added atoms on the surface, in its bonds and beneath it. The lowest structures with other added elements were also tried here, first on a learned potential. The surface's own atoms could move, but none was added or lost. A structure didn't count if a molecule had come off (but for a hydride that hydrogen bonds hold), if two like added atoms had bonded, if one lay among the held atoms, or if it stood over 6 Å above the starting top. DFT calculated 16 of them and relaxed 8, with PET-MAD-S choosing the optimiser's steps. The lowest in this cell needn't be the real surface's form, nor one that it can reach.", "known_errors": "This surface's values haven't been checked against measurements. On elemental metals, r²SCAN+rVV10 overbound 14 measured adatoms by a mean 12% of their bonds (0.41 eV), and RPBE erred by 5%. Against nine measured enthalpies of reactions among main-group gases, the bare electronic energies were off by a mean 2% (0.16 eV) in r²SCAN+rVV10, 8% in RPBE, 5% in rev-vdW-DF2 and 2% in HSE06. Against four of tungsten's fluorides, which also lack spin–orbit coupling, r²SCAN+rVV10 overbound by a mean 7% (0.9 eV). Removal energies haven't been checked against measurements, and aren't etch rates. They can jump by several eV between coverages, with how well the hole heals. Of about 1,600 whose remaining atoms another calculation also reached, a fifth were over 10% lower with the rest in its lowest known form. RPBE's removal energies can be far below the others'. In one test each on Si, TiN and HfO₂, relaxing the slabs in RPBE at its own volume raised them by 1, 5 and 19% (up to 0.65 eV), which closed under a fifth of that difference. A second search, twice as hard and from another seed, ended over 0.05 eV a cell above or below the first in 3 of 78 plain overlayers, and in 33 of 76 rebuilt layers. Those 33 differed by a median 3% of the mean reaction energy (0.04 eV), and four by over 10%. On the same structures and one k-point, VASP differed from our DFT code by a mean 0.7% in both 173 reaction energies (0.01 eV) and 100 removal energies (0.03 eV).", "lowest_structure_in_r²SCAN+rVV10": "The added atoms lie on the surface, and break none of its back bonds. Still whole: 0 of the 3 HBr.", "reaction_energies_eV (negative is downhill)": [{"reaction": "HBr(g) → HBr(surface, split or whole)", "mean_from_the_starting_surface": {"r²SCAN+rVV10": -1.88, "RPBE": -0.94, "rev-vdW-DF2": -1.62, "HSE06": -1.51}, "methods_on_its_sign": "they agree", "mean_from_2_to_3_in_the_cell": {"r²SCAN+rVV10": -1.79, "RPBE": -0.89, "rev-vdW-DF2": -1.56, "HSE06": -1.41}}], "taking_off_an_atom": {"about": "The energy to take one atom of the surface into the gas, alone or with ligands from within 5 Å. PET-MAD-S ranked up to 12 unlike atoms that have enough within that reach, mostly with only their own and the nearest others, and DFT relaxed what the easiest of those left behind. That had no further search, so each value is an upper bound on its reaction's energy in this cell. A lone atom was taken from a modified site. Bonds and moves are net changes, since a like atom can drop into the hole. Only these products were tried.", "from_this_surface": [{"leaves_as": "H₂O(g)", "its_unpaired_electrons_in_r²SCAN+rVV10": 0, "energy_eV": {"r²SCAN+rVV10": 3.52, "RPBE": 1.94, "rev-vdW-DF2": 2.96, "HSE06": 3.02}, "methods_on_the_sign": "they agree", "bonds_cut": {"Ge–O": 2, "O–H": 2}, "its_ligands": "It had none of its 2 ligands, and took 2 from other atoms.", "atoms_tried": 3, "largest_move_of_the_rest_Å": 0.32}]}, "the_modified_layer": {"about": "All in r²SCAN+rVV10, as means over each group. For the surface's own atoms, two numbers are the values before and after the modification. Bonds are judged by distance. A back bond joins two of the starting surface's atoms, other than H and terminal groups, and counts as broken once it's 25% longer or another atom has gone into it. ICOHP (more negative for a stronger covalent bond, and not a bond energy) and the bond order ICOBI come from our DFT code's own, still provisional projection, and compare only between bonds of the same elements. Bader's charges are left out where their basins are in doubt. Löwdin's depend on the projection, and show only trends.", "added_atoms": [{"atoms": "3 Br, bonded to 1 Ge", "height_over_those_Å": 2.41, "Bader_charge_e": -0.49, "Löwdin_charge_e": -0.24, "Br–Ge": {"length_Å": 2.413, "ICOHP_eV": -4.95, "ICOBI": 0.71}}, {"atoms": "3 H, bonded to 1 O", "height_over_those_Å": 0.64, "Bader_charge_e": 0.62, "Löwdin_charge_e": 0.4, "H–O": {"length_Å": 0.987, "ICOHP_eV": -8.71, "ICOBI": 0.71}}], "lowest_and_highest_added_atom_over_the_starting_top_Å": [0.66, 1.23], "mean_distance_to_the_nearest_like_added_atom_Å": {"H": 5.74, "Br": 5.74}, "the_surface's_atoms": [{"atoms": "3 Ge, bonded to 1 Br of the added atoms", "rise_Å": 0.28, "Bader_charge_e": [2.53, 2.4], "change_of_Löwdin_charge_e": -0.2, "back_bonds_an_atom": {"before": 5.0, "kept": 5.0}, "kept_back_bonds": {"to": "O", "length_Å": [1.852, 1.921], "ICOHP_eV": [-6.25, -5.24], "ICOBI": [0.613, 0.505]}}, {"atoms": "3 O, bonded to 1 H of the added atoms", "rise_Å": 0.02, "Bader_charge_e": [-1.23, -1.25], "change_of_Löwdin_charge_e": 0.1, "back_bonds_an_atom": {"before": 2.0, "kept": 2.0}, "kept_back_bonds": {"to": "Ge", "length_Å": [1.787, 1.913], "ICOHP_eV": [-7.64, -5.34], "ICOBI": [0.73, 0.501]}}], "broken_back_bonds_in_the_cell": 0}, "levels_eV": {"about": "The edges are the highest filled and lowest empty levels on the mesh, from the vacuum over the top face. The whole slab's are often states of its untreated back, so the upper half's take only levels with a third or more of their weight above about the starting slab's middle, and can jump by 1 eV or more as a level crosses that share. They are a thin slab's, which may be surface states, and aren't the bulk's ionisation energy or electron affinity.", "edges": {"r²SCAN+rVV10": {"before": {"whole_slab": [-8.27, -5.98], "upper_half": [-8.28, -5.98]}, "after": {"whole_slab": [-7.79, -5.58], "upper_half": [-7.79, -4.96]}}, "HSE06": {"before": {"whole_slab": [-9.12, -5.65], "upper_half": [-9.13, -5.65]}, "after": {"whole_slab": [-8.35, -5.23], "upper_half": [-8.35, -4.6]}}}, "rise_of_the_vacuum_level_over_the_held_atoms'_potential": {"r²SCAN+rVV10": -0.29, "RPBE": -0.23, "rev-vdW-DF2": -0.32, "HSE06": -0.31}}, "other_structures": {"others_that_r²SCAN+rVV10_relaxed_to_within_0.01_to_0.2_eV_a_cell": 0}, "structure": {"about": "Relaxed in r²SCAN+rVV10, in Cartesian Å, and without its 102 deepest atoms.", "cell": [[10.619, 0.0, 0.0], [3.333, 10.083, 0.0], [0.0, 0.0, 31.0]], "added": ["Br 7.40 9.35 15.15", "Br 2.75 5.99 15.15", "Br 8.72 2.63 15.15", "H 2.77 1.07 14.59", "H 12.07 7.79 14.59", "H 7.42 4.43 14.59"], "others": ["O 2.32 1.68 13.95", "O 11.63 8.40 13.95", "O 6.98 5.04 13.95", "O 10.59 0.03 13.87", "O 4.62 3.40 13.87", "O 9.27 6.76 13.87", "Ge 2.83 5.88 12.74", "Ge 7.48 9.24 12.74", "Ge 8.80 2.52 12.74", "Ge 1.11 0.83 12.74", "Ge 12.82 9.28 12.74", "Ge 5.76 4.19 12.74", "Ge 8.16 5.92 12.74", "Ge 3.51 2.56 12.74", "Ge 10.42 7.55 12.74", "O 4.73 5.80 12.71", "O 6.96 7.42 12.71", "O 2.30 4.05 12.71", "O 9.38 9.16 12.71", "O 10.69 2.44 12.71", "O 8.27 0.69 12.71", "O 5.58 9.36 12.66", "O 3.31 7.72 12.66", "O 11.55 5.99 12.66", "O 4.63 1.00 12.66", "O 9.28 4.36 12.66", "O 6.90 2.63 12.66", "Ge 5.14 7.58 12.42", "Ge 11.11 4.22 12.42", "Ge 6.46 0.86 12.42", "O 2.32 1.69 11.52", "O 11.62 8.41 11.52", "O 6.97 5.05 11.52", "O 10.59 0.03 11.43", "O 4.62 3.39 11.43", "O 9.28 6.75 11.43", "O 8.80 2.51 10.74", "O 2.83 5.87 10.74", "O 7.48 9.23 10.74", "O 5.15 7.56 10.65", "O 11.12 4.20 10.65", "O 6.47 0.84 10.65"]}, "run_times": ["r²SCAN+rVV10 relaxation of the starting surface in our DFT code, with other functionals' single points (144 atoms): 1,311 s on 16 vCPUs (Intel Xeon).", "r²SCAN+rVV10 relaxations of a gas in our DFT code, with other functionals' single points, 2 runs (2 to 3 atoms): 320 to 800 s each on 8 vCPUs (AMD EPYC).", "relaxations with the treatment undone, on the learned potential PET-MAD-S (1.6): 30 s on 16 vCPUs (Intel Xeon 6975P-C).", "HSE06 single points in our DFT code, from r²SCAN+rVV10's states, 2 runs (144 to 150 atoms): 51 to 78 s each on one H100.", "basin hopping on the learned potentials PET-MAD-XS and PET-MAD-S (1.6), 2 runs (150 atoms): 2,335 to 2,367 s each on 16 vCPUs (AMD EPYC, Intel Xeon).", "r²SCAN+rVV10 relaxations of a coverage's candidates in our DFT code, with other functionals' single points (150 atoms): 2,923 s on 16 vCPUs (AMD EPYC).", "relaxations with a learned potential, and not DFT (150 atoms): 2 s on one shared H100.", "r²SCAN+rVV10 relaxations of the surfaces that products leave behind, in our DFT code, with other functionals' single points (147 atoms): 1,299 s on 16 vCPUs (Intel Xeon 6975P-C)."]}